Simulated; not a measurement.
{"formula": "CaMg2Ga10", "space_group": "Fmmm", "property": "orbital make-up of the electronic states", "method": {"name": "r²SCAN, with Löwdin's projections of the states", "program": "our DFT code", "known_error": "In our tests on 61 crystals, our DFT code and VASP agreed within 0.05 eV on a centre and 1 point on a share nine times in ten, but another choice of orbitals often changes a share by 10 to 60% of itself, and typically moves a centre by 0.1 eV, or by 0.3 for an early metal's d and 0.7 for a metal's p."}, "notes": ["Our DFT code projects the states on free atoms' orbitals, made orthogonal by Löwdin's method, and our own script averages over energy, so counts and shares are approximate.", "A shell's centre is the mean energy of the middle 80% of its filled states, over all its element's atoms, and its marks are the means around their 10% and 90% points. Its count includes its share of the bonds, so a formally empty shell has one too.", "Energies are from the Fermi level, and states are counted down to −17 eV. A shell may have gaps between its marks, so its centre is a mean and needn't be a level. Weight in a distant band can pull a mark far out, and the centre too.", "Densities of states are of both spins, and are converged to about 5%, except beside narrow peaks and in dips. Those at the Fermi level are averaged over about 0.1 eV, so beside a steep edge they take in its tail.", "The rest of the states lies in shells that aren't named, such as most elements' outer s, or in no orbital, as between the atoms. Most metals' empty p shells aren't projected on, so their neighbours' counts and shares take in part of that weight.", "The empty d shell of Ca is projected on for the shares, and not for the counts.", "The d shell of Ca is wide enough to take in part of the neighbours' states, so its weight at the Fermi level can be too high."], "values": {"filled_shells": {"Ga 4s": {"electrons_per_atom": 1.3, "centre_eV": -5.66, "lower_mark_eV": -10.0, "upper_mark_eV": -1.2}, "Ga 4p": {"electrons_per_atom": 2.1, "centre_eV": -3.86, "lower_mark_eV": -8.7, "upper_mark_eV": -0.7}}, "states_at_the_fermi_level_per_eV_per_atom": 0.37, "mean_states_per_eV_per_atom_in_ranges_from_the_fermi_level": {"−1.5 to 0 eV": 0.34, "−0.3 to 0 eV": 0.36, "0 to 0.3 eV": 0.35, "0 to 1.5 eV": 0.39}, "shares_at_the_fermi_level_percent": {"Ga 4p": 61, "Ga 4s": 24, "Ca 3d": 6, "the rest": 9}, "states_at_the_fermi_level_per_eV_per_atom_of_its_element": {"Ca 3d": 0.27, "Ga 4s": 0.12, "Ga 4p": 0.29}}, "structure": {"cell": {"a": 6.024, "b": 12.704, "c": 13.186}, "sites": [["Ca", "4a", 0, 0, 0], ["Mg", "8d", 0.25, 0, 0.25], ["Ga", "8e", 0.25, 0.25, 0], ["Ga", "16m", 0, 0.1141, 0.393], ["Ga", "16m", 0, 0.1782, 0.1759]], "relaxed_in": "r²SCAN", "starting_structure": "a calculated one from the Alexandria database"}, "ground_state": {"method": "r²SCAN", "program": "our DFT code", "energy_above_hull_meV_per_atom": 166, "magnetic_order": "none"}, "notes_on_the_results": {"notes": ["Within 1.5 eV of the Fermi level the density of states, per eV and atom and averaged over about 0.1 eV, is highest (0.44) at the upper end of that range. Within 1.5 eV of the Fermi level it is lowest (0.32) at −1.45 eV."]}, "run_times": {"this_property": ["Our DFT code, r²SCAN single point with density of states, 2 runs (13 atoms, 7×7×7 k-mesh, 13×13×13 k-mesh for the density of states): 37 to 45 s each on 16 vCPUs (AMD EPYC).", "Of these, the runs added for the analysis of the shells (methods run: r²SCAN) used 9.9 vCPU-minutes.", "Of these, the runs added for the analysis of the Fermi level (methods run: r²SCAN) used 12 vCPU-minutes.", "A calculation may also rest on runs that weren't added for it."]}}